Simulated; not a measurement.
{"formula": "Gd2W3O12", "space_group": "Pba2", "property": "electric field gradients and quadrupole couplings", "method": {"name": "r²SCAN", "program": "dft", "known_error": "In our tests on 74 crystals, none a known magnet or with a U, 83 quadrupole couplings lay typically 10% from the measured ones, but small ones can be far off, and in four salts with nearly degenerate d orbitals Fe's Mössbauer splittings were mostly 1.6 to 3 times too large."}, "notes": ["The gradients are for atoms at rest. Vzz is the tensor's principal value of largest size. A coupling is the size of eQVzz/h, for the isotope's tabulated quadrupole moment Q (Stone, IAEA, INDC(NDS)-0833, 2021). A site's number counts its element's sites in the structure's order.", "Spin–orbit coupling is left out, which can move the gradients at and beside Gd and W. In our tests it moved some heavy elements' by next to nothing, and Bi's in Bi₂Se₃ by over half.", "The gradient at Gd1 and Gd2 is less sure than the known error says: in our tests on three metals, Gd's was 0.4 to 1.6 times the measured one.", "We haven't compared a gradient at W1, W2 and W3 with measurement, so the known error doesn't cover it.", "The gradients are those of the magnetic state, whose order, uneven filling of the orbitals or slight distortion can give a site a gradient or an asymmetry that the structure's symmetry forbids. Where it makes a site's atoms differ, the largest is given. An NQR line leaves out the hyperfine field of that order, which would split it.", "The remaining notes are on the crystal's structure and ground state.", "In a wide-gap oxide of Ti, V, Nb, Ta, Mo or W, the gap in r²SCAN is typically 0 to 15% below the measured edge of absorption, by our tests.", "r²SCAN can choose the wrong magnetic order, or give one to a crystal that really has none."], "caution": "Some of these results are doubtful; see the notes after them.", "values": {"sites": {"Gd1": {"Vzz_1e21_V_per_m2": -12.6, "asymmetry": 0.08, "isotope": "155Gd", "quadrupole_coupling_size_MHz": 387, "highest_NQR_line_MHz": 194}, "Gd2": {"Vzz_1e21_V_per_m2": -13.2, "asymmetry": 0.25, "isotope": "155Gd", "quadrupole_coupling_size_MHz": 407, "highest_NQR_line_MHz": 205}, "W1": {"Vzz_1e21_V_per_m2": 5.74, "asymmetry": 0.57}, "W2": {"Vzz_1e21_V_per_m2": 7.6, "asymmetry": 0.95}, "W3": {"Vzz_1e21_V_per_m2": -5.73, "asymmetry": 0.04}, "O1": {"Vzz_1e21_V_per_m2": -2.97, "asymmetry": 0.86, "Vzz_axis": "at 84° to its shortest bond (to W)", "isotope": "17O", "quadrupole_coupling_size_MHz": 1.84, "highest_NQR_line_MHz": 0.498}, "O2": {"Vzz_1e21_V_per_m2": 2.02, "asymmetry": 0.25, "Vzz_axis": "towards a neighbouring W", "isotope": "17O", "quadrupole_coupling_size_MHz": 1.25, "highest_NQR_line_MHz": 0.37}, "O3": {"Vzz_1e21_V_per_m2": 2.04, "asymmetry": 0.37, "Vzz_axis": "at 13° to its shortest bond (to W)", "isotope": "17O", "quadrupole_coupling_size_MHz": 1.26, "highest_NQR_line_MHz": 0.37}, "O4": {"Vzz_1e21_V_per_m2": 2.27, "asymmetry": 0.33, "Vzz_axis": "at 14° to its shortest bond (to W)", "isotope": "17O", "quadrupole_coupling_size_MHz": 1.4, "highest_NQR_line_MHz": 0.412}, "O5": {"Vzz_1e21_V_per_m2": 1.97, "asymmetry": 0.43, "Vzz_axis": "towards a neighbouring W", "isotope": "17O", "quadrupole_coupling_size_MHz": 1.22, "highest_NQR_line_MHz": 0.354}, "O6": {"Vzz_1e21_V_per_m2": -2.95, "asymmetry": 0.83, "Vzz_axis": "at 83° to its shortest bond (to W)", "isotope": "17O", "quadrupole_coupling_size_MHz": 1.83, "highest_NQR_line_MHz": 0.498}, "O7": {"Vzz_1e21_V_per_m2": 2.3, "asymmetry": 0.37, "Vzz_axis": "at 14° to its shortest bond (to W)", "isotope": "17O", "quadrupole_coupling_size_MHz": 1.42, "highest_NQR_line_MHz": 0.417}, "O8": {"Vzz_1e21_V_per_m2": 2.07, "asymmetry": 0.8, "Vzz_axis": "towards a neighbouring W", "isotope": "17O", "quadrupole_coupling_size_MHz": 1.28, "highest_NQR_line_MHz": 0.35}, "O9": {"Vzz_1e21_V_per_m2": 2.01, "asymmetry": 0.77, "Vzz_axis": "towards a neighbouring W", "isotope": "17O", "quadrupole_coupling_size_MHz": 1.24, "highest_NQR_line_MHz": 0.342}, "O10": {"Vzz_1e21_V_per_m2": 2.28, "asymmetry": 0.2, "Vzz_axis": "at 14° to its shortest bond (to W)", "isotope": "17O", "quadrupole_coupling_size_MHz": 1.41, "highest_NQR_line_MHz": 0.42}, "O11": {"Vzz_1e21_V_per_m2": 2.26, "asymmetry": 0.35, "Vzz_axis": "at 14° to its shortest bond (to W)", "isotope": "17O", "quadrupole_coupling_size_MHz": 1.4, "highest_NQR_line_MHz": 0.409}, "O12": {"Vzz_1e21_V_per_m2": 2.05, "asymmetry": 0.28, "Vzz_axis": "towards a neighbouring W", "isotope": "17O", "quadrupole_coupling_size_MHz": 1.27, "highest_NQR_line_MHz": 0.374}}}, "structure": {"cell": {"a": 10.452, "b": 10.487, "c": 10.722}, "sites": [["Gd", "4c", 0.0067, 0.1888, 0], ["Gd", "4c", 0.189, 0.5043, 0.4751], ["W", "4c", 0.0027, 0.7932, 0.3807], ["W", "4c", 0.2055, 0.5115, 0.0937], ["W", "4c", 0.2427, 0.7565, 0.7371], ["O", "4c", 0.0065, 0.3716, 0.4279], ["O", "4c", 0.0213, 0.195, 0.2179], ["O", "4c", 0.1147, 0.3858, 0.0283], ["O", "4c", 0.1239, 0.8292, 0.831], ["O", "4c", 0.118, 0.1178, 0.4571], ["O", "4c", 0.1289, 0.9944, 0.0488], ["O", "4c", 0.1441, 0.1809, 0.8358], ["O", "4c", 0.1551, 0.6632, 0.0411], ["O", "4c", 0.1578, 0.8475, 0.4198], ["O", "4c", 0.1695, 0.6429, 0.6377], ["O", "4c", 0.1822, 0.3741, 0.6434], ["O", "4c", 0.1921, 0.5105, 0.2578]], "relaxed_in": "r²SCAN", "starting_structure": "a calculated one from the Alexandria database"}, "ground_state": {"method": "r²SCAN", "program": "dft", "energy_above_hull_meV_per_atom": 23, "magnetic_order": "antiferromagnetic", "kind_of_order_is_decided_in_this_method": false}, "notes_on_the_results": {"notes": ["By Löwdin's projections, O1's p orbital along the axis of Vzz holds 1.69 electrons, and the two across it 1.61 each on average; O6's p orbital along the axis of Vzz holds 1.69 electrons, and the two across it 1.61 each on average; O7's p orbital along the axis of Vzz holds 1.55 electrons, and the two across it 1.66 each on average. These counts move charge from anions to cations, so they compare only between sites with like neighbours, and to about 0.03 electron. In our tests an imbalance of under 0.2 electron followed the gradient poorly.", "Where the asymmetry is near 1, Vzz's sign and axis say little.", "The remaining notes are on the crystal's structure and ground state.", "The crystal lies 23 meV per atom above another structure of this formula, one from the Materials Project in space group C2/c.", "The magnetic order is undecided, since the lowest states are too close to rank with confidence."]}, "run_times": {"this_property": ["r²SCAN single point with electric field gradients (68 atoms, 36 k-points, spin-polarised): 19 min on 16 vCPUs (Intel Xeon).", "r²SCAN single point (68 atoms, 36 k-points, spin-polarised): 15 min on 16 vCPUs (Intel Xeon).", "Together these used 9.1 vCPU-hours."]}}